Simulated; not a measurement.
{"material": "ScPd2In", "space_group": "Fm-3m (225)", "method": "Plane-wave PAW DFT in our DFT code, on a perfect, fully ordered crystal, which may really be disordered, or stable only at another pressure or temperature. The main method, r²SCAN, relaxed it at 0 K within its space group, and searched its primitive cell for a lower electronic or magnetic state. Its Fermi surface is in r²SCAN, PBEsol, LAK (the meta-GGA of Lebeda, Aschebrock and Kümmel), HSE06 and r²SCAN with spin–orbit coupling, all from that structure and any moments, with no further search. Spin–orbit coupling is left out unless it's named. The interpolated bands were cut into sheets at a row of energies, for a thermal mean at 295 K, and Chambers's formula was summed over the electrons' semiclassical orbits on them, without magnetic breakdown. Except in any section on phonons, the scattering isn't calculated. Every state is assumed to have either the same mean free path λ or the same relaxation time, whose size then cancels from the weak-field Hall coefficient.", "definitions": "The Hall tensor R is that of E = (R B) × J, and is negative for electrons. Its mean is a third of its trace. The Hall density is 1/|eR|, from that mean, and counts the carriers only for a single round pocket. ρλ is the resistivity times an equal path, and its mean is that of the mean conductivity. The Hall mobility is the size of the mean R over the mean resistivity, so in an anisotropic metal it mixes directions. It's left out where the anisotropy is extreme, or puts it above the mobility for every choice of axes. The ballistic conductance is per area of the named plane. x lies along a, y in the plane of a and b, and z at right angles to both.", "tests": "Our tests, as shares of a Hall tensor's largest component (or of 0.5e-10 m³/C, if that is more), for assumed scattering: in the main method, finer meshes and sheets moved about 4,000 metals' tensors at 0 K by a median 0.3%, about one in 100 by over 10%, and the worst by 56%. Our own sum over the triangles stands in for the orbits where the usual sheets failed, where ρλ differs over tenfold between directions, or where the tensors at 0 and 295 K lie very far apart. In PBEsol, VASP with BoltzTraP2 repeated 131 cells of up to 8 atoms within a median 2.5% for equal paths and 5% for equal times, though a tenth were over about 20% off, and the worst 73%. The finer settings moved the mean transverse magnetoresistance at 100 T nm by a median 0.3% of itself and up to 20%, where it's over 0.001%. HSE06's k-mesh is twice as coarse as the others', and neither it nor the phonons' meshes were tested.", "lab_check": "Our Hall coefficients missed their lab check, which was fixed beforehand for equal paths. In 15 nonmagnetic compounds at room temperature, two of them silicides and none an aluminide, the main method's differed from the measured ones by a median 59%, with one sign wrong, and 5 of 14 elements' signs were wrong too. For equal times the compounds' differed by 57%, with no sign wrong. With the phonons' own scattering they differed by 39%, with no sign wrong, in the 14 that gave a value. Most of the measurements are of films or were read off figures, and three doubtful ones were left out. Other studies of three of our worst misses, which we looked for only afterwards, differ from those used by up to tenfold and lie nearer to ours, so these figures may overstate our errors up to twofold.", "series": ["Crystals in Fm-3m with 1 In, 2 Pd and 1 X in the primitive cell: Hall coefficients", "Crystals in Fm-3m with 1 In, 1 Sc and 2 X in the primitive cell: Hall coefficients", "Crystals in Fm-3m with 2 Pd, 1 Sc and 1 X in the primitive cell: Hall coefficients"], "doubts": ["Some of these results are doubtful; see the notes after them."], "with_the_phonons'_scattering": {"method": "The linearised Boltzmann equation was solved at 295 K, at each functional's own 0 K lattice and without spin–orbit coupling, with harmonic phonons and their couplings from density-functional perturbation theory. It leaves out thermal expansion, anharmonicity, defects and all other scattering. The mean free path is ρλ over the resistivity, averaged over three axes.", "by_method": {"r²SCAN": {"Hall_coefficient_1e-10_m3_C": 0.632, "resistivity_uohm_cm": 17.4, "mean_free_path_nm": 5.72, "Hall_mobility_cm2_V_s": 3.6, "cell_lengths_A": [6.532, 6.532, 6.532]}, "RPBE": {"Hall_coefficient_1e-10_m3_C": 0.416, "resistivity_uohm_cm": 17.8, "mean_free_path_nm": 5.76, "Hall_mobility_cm2_V_s": 2.3, "cell_lengths_A": [6.651, 6.651, 6.651]}}, "no_result": {"PBEsol": "Its harmonic phonons have imaginary modes, of up to 2i meV, beside which the scattering has no converged value."}, "the_resistivity's_lab_check": "This method missed its lab check. At room temperature the main method differed from the measured phonon-limited resistivities of 10 compounds by a factor of 1.6 on average (7 too low). Studies of one compound can differ by 70%. It differed from 16 less certain values, most of which include defects' resistance, by a factor of 1.9 on average (15 too low)."}, "Hall_coefficient_at_295_K_for_assumed_scattering_1e-10_m3_C": {"r²SCAN": {"equal_mean_free_paths": 0.995, "equal_relaxation_times": 0.302}, "PBEsol": {"equal_mean_free_paths": 1.01, "equal_relaxation_times": 0.3}, "LAK": {"equal_mean_free_paths": 0.99, "equal_relaxation_times": 0.324}, "HSE06": {"equal_mean_free_paths": 0.926, "equal_relaxation_times": 0.245}, "r²SCAN with spin–orbit coupling": {"equal_mean_free_paths": 0.984, "equal_relaxation_times": 0.28}}, "its_mean_for_equal_paths": {"sign": "All 5 methods with a value have it positive, though they share that assumption.", "range_across_methods_1e-10_m3_C": 0.084, "as_percent_of_their_mean_size": 8.6}, "from_that_mean": {"r²SCAN": {"sign": "as of holes", "Hall_density_1e22_per_cm3": 6.27, "Hall_density_per_atom": 1.09, "Hall_mobility_for_each_nm_of_path_cm2_V_s": 0.998}, "PBEsol": {"sign": "as of holes", "Hall_density_1e22_per_cm3": 6.15, "Hall_density_per_atom": 1.07, "Hall_mobility_for_each_nm_of_path_cm2_V_s": 1.02}, "LAK": {"sign": "as of holes", "Hall_density_1e22_per_cm3": 6.3, "Hall_density_per_atom": 1.1, "Hall_mobility_for_each_nm_of_path_cm2_V_s": 0.996}, "HSE06": {"sign": "as of holes", "Hall_density_1e22_per_cm3": 6.74, "Hall_density_per_atom": 1.17, "Hall_mobility_for_each_nm_of_path_cm2_V_s": 0.937}, "r²SCAN with spin–orbit coupling": {"sign": "as of holes", "Hall_density_1e22_per_cm3": 6.35, "Hall_density_per_atom": 1.11, "Hall_mobility_for_each_nm_of_path_cm2_V_s": 0.983}}, "by_band_in_r²SCAN_for_equal_paths": {"about": "The bands near the Fermi level, upwards in energy, but for those with next to no part. Two that a screw axis sticks together on a face of the zone count as one.", "bands": [{"percent_of_the_conductivity": 4.7, "part_of_the_mean_Hall_coefficient_1e-10_m3_C": 0.339}, {"percent_of_the_conductivity": 53.5, "part_of_the_mean_Hall_coefficient_1e-10_m3_C": 1.27}, {"percent_of_the_conductivity": 41.8, "part_of_the_mean_Hall_coefficient_1e-10_m3_C": -0.612}]}, "magnetoresistance": {"about": "The rise of the resistivity in a field, in % and to no finer than 0.001, for equal paths. It depends only on the field times the path. A mean is over fields and currents along x, y and z. These values have no lab check.", "transverse_mean": {"r²SCAN": {"100 T nm": 0.93, "1000 T nm": 28.0}, "PBEsol": {"100 T nm": 0.95, "1000 T nm": 29.0}, "LAK": {"100 T nm": 0.9, "1000 T nm": 27.0}, "HSE06": {"100 T nm": 0.9, "1000 T nm": 27.0}, "r²SCAN with spin–orbit coupling": {"100 T nm": 0.88, "1000 T nm": 28.0}}, "longitudinal_mean": {"r²SCAN": {"100 T nm": 0.32, "1000 T nm": 8.7}, "PBEsol": {"100 T nm": 0.32, "1000 T nm": 8.7}, "LAK": {"100 T nm": 0.3, "1000 T nm": 8.4}, "HSE06": {"100 T nm": 0.3, "1000 T nm": 8.6}, "r²SCAN with spin–orbit coupling": {"100 T nm": 0.31, "1000 T nm": 8.7}}}, "Fermi_surface": {"r²SCAN": {"rho_lambda_1e-16_ohm_m2": 9.97, "mean_speed_1e5_m_s": 7.09, "ballistic_conductance_1e15_S_m2": {"(001)": 0.693, "(110)": 0.754, "(111)": 0.802}}, "PBEsol": {"rho_lambda_1e-16_ohm_m2": 9.98, "mean_speed_1e5_m_s": 6.65, "ballistic_conductance_1e15_S_m2": {"(001)": 0.691, "(110)": 0.753, "(111)": 0.803}}, "LAK": {"rho_lambda_1e-16_ohm_m2": 9.95, "mean_speed_1e5_m_s": 7.04, "ballistic_conductance_1e15_S_m2": {"(001)": 0.694, "(110)": 0.755, "(111)": 0.805}}, "HSE06": {"rho_lambda_1e-16_ohm_m2": 9.87, "mean_speed_1e5_m_s": 8.49, "ballistic_conductance_1e15_S_m2": {"(001)": 0.706, "(110)": 0.76, "(111)": 0.807}}, "r²SCAN with spin–orbit coupling": {"rho_lambda_1e-16_ohm_m2": 10.0, "mean_speed_1e5_m_s": 7.05, "ballistic_conductance_1e15_S_m2": {"(001)": 0.69, "(110)": 0.751, "(111)": 0.8}}}, "at_0_K": {"Hall_coefficient_1e-10_m3_C": {"r²SCAN": {"equal_mean_free_paths": 0.994, "equal_relaxation_times": 0.304}}, "largest_change_of_a_component_with_finer_meshes_and_sheets_in_r²SCAN": {"equal_mean_free_paths": {"1e-10_m3_C": 0.002, "percent_of_the_largest_component": 0.2}, "equal_relaxation_times": {"1e-10_m3_C": 0.003, "percent_of_the_largest_component": 1.0}}}, "copper_calculated_likewise": {"Hall_coefficient_at_295_K_1e-10_m3_C": {"with_the_phonons'_scattering": {"r²SCAN": -0.399, "PBEsol": -0.389, "RPBE": -0.477}, "equal_mean_free_paths": {"r²SCAN": -0.357, "PBEsol": -0.358, "LAK": -0.35, "HSE06": -0.375}, "equal_relaxation_times": {"r²SCAN": -0.452, "PBEsol": -0.453, "LAK": -0.444, "HSE06": -0.472}}, "transverse_magnetoresistance_at_100_T_nm_percent": {"r²SCAN": 0.027, "PBEsol": 0.027, "LAK": 0.027, "HSE06": 0.028}}, "structure_in_r²SCAN": {"conventional_cell": {"lengths_A": [6.5317, 6.5317, 6.5317], "angles_deg": [90.0, 90.0, 90.0]}, "primitive_vectors_A": [[0.0, 3.2659, 3.2659], [3.2659, 0.0, 3.2659], [3.2659, 3.2659, 0.0]], "fractional_sites": [["Sc", 0.0, 0.0, 0.0], ["Pd", 0.25, 0.25, 0.25], ["Pd", 0.75, 0.75, 0.75], ["In", 0.5, 0.5, 0.5]]}, "notes_on_the_results": {"doubts": ["In HSE06 the program warned of a possible lower state, with a gap or unpaired spins, though true metals can get that warning too. None was searched for.", "Its lattice has imaginary harmonic phonons at 295 K in PBEsol, of up to 2i meV. Whether the real crystal keeps this structure wasn't calculated."]}, "run_times": ["r²SCAN relaxation of the crystal, with a search for lower electronic states, in our DFT code (4 atoms): 40 s on 32 vCPUs (AMD EPYC 9755).", "r²SCAN Fermi sheets at 295 K, with their orbits in a magnetic field, in our DFT code (4 atoms): 116 s on 16 vCPUs (Intel Xeon).", "r²SCAN Fermi sheets at 0 K, with their orbits in a magnetic field, in our DFT code, 2 runs (4 atoms): 13 to 26 s each on 16 vCPUs (AMD EPYC).", "PBEsol Fermi sheets at 295 K, with their orbits in a magnetic field, in our DFT code (4 atoms): 114 s on 16 vCPUs (Intel Xeon).", "LAK Fermi sheets at 295 K, with their orbits in a magnetic field, in our DFT code (4 atoms): 59 s on 16 vCPUs (AMD EPYC).", "HSE06 Fermi sheets at 295 K, with their orbits in a magnetic field, in our DFT code (4 atoms): 230 s on 16 vCPUs (Intel Xeon).", "r²SCAN with spin–orbit coupling Fermi sheets at 295 K, with their orbits in a magnetic field, in our DFT code (4 atoms): 136 s on 16 vCPUs (AMD EPYC 9755).", "r²SCAN phonons and their Hall coefficient, in our DFT code (4 atoms): 1,081 s on 32 vCPUs (Intel Xeon).", "PBEsol relaxation of the crystal, with a search for lower electronic states, in our DFT code (4 atoms): 26 s on 32 vCPUs (Intel Xeon).", "PBEsol phonons and their Hall coefficient, in our DFT code (4 atoms): 373 s on 32 vCPUs (AMD EPYC).", "RPBE relaxation of the crystal, with a search for lower electronic states, in our DFT code (4 atoms): 20 s on 32 vCPUs (AMD EPYC 9755).", "RPBE phonons and their Hall coefficient, in our DFT code (4 atoms): 1,518 s on 32 vCPUs (Intel Xeon)."]}